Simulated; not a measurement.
{"material": "Pm-3m Sr₃SnO(100) on P6/mmm YCo₅(10-10)", "family": "joints between two conductors", "design": {"substrate": "YCo5", "film": "Sr3SnO", "fit": 1}, "method": "One abrupt interface between two stoichiometric slabs in vacuum, at 0 K, with the film strained to the substrate. Indices are on the axes of each space group's standard setting. Each crystal was relaxed beforehand in r²SCAN+rVV10 in VASP. The learned potential PET-MAD ranked its faces and endings, and with D3 chose the arrangement, and but for magnetic metals and some other magnets set the film's thinning and inner displacements and each slab's far face, which DFT holds as they are. r²SCAN+rVV10 in our DFT code (PAW, 480 eV, dipole correction) relaxed up to 6 Å on each side of the interface, and the same atoms of each slab alone, for up to three pairs of endings. The values are those of the pair with the highest work of separation less the cost of its two cuts, which is the potential's less what the bare slabs gain in DFT.", "check_against_measurements": {"summary": "The works were compared with published values for 30 pairs. The 6 pairs of solid elements, whose values rest on estimated surface energies, were 0.27 J/m² off (root mean square), but the 24 of a metal on a carbide, nitride or boride, mostly measured as liquid drops and then raised by 28% (the median by which the solid metals' calculated surface energies exceed their liquids' measured surface tensions), were 1.3 J/m² too high on average, and their differences hardly beat predicting none (1.15 against 1.26 J/m²). The work functions of 41 faces, nearly all of elements, were 0.31 eV off, and 0.11 eV too low on average. Works between other compounds, and the distance, are unchecked. About a fifth of the library was added after this comparison: most of its magnets, ordered alloys and semimetals, every crystal of over 24 atoms, and those with Pr, Nd or a noble gas.", "properties": {"work of separation": {"bar": "missed, with an error in a change of 1.18 J/m², against a bar of 0.45 and 1.44 for predicting no change", "least_change_taken_as_resolved": "1.45 J/m²"}, "contact potential": {"bar": "missed, with an error in a change of 0.41 eV, against a bar of 0.30 and 0.82 for predicting no change", "least_change_taken_as_resolved": "0.45 eV"}}}, "warnings": ["r²SCAN often makes a magnetic metal's moments too large, as it may YCo₅'s.", "Nothing tests how far the two crystals would react in time, or whether this interface could be grown. Other faces, endings or oxygen contents can give very different values."], "caution": "Some of these results are doubtful; see the notes after them.", "substrate": {"formula": "YCo5", "space_group": "P6/mmm", "lattice_lengths_A": [4.921, 4.921, 3.888], "face": "(10-10)", "cells_in_the_ending": 1, "outer_planes_before_relaxing": "Co, Co₂ at 0.7 Å, Co at 1.4 Å, YCo at 2.8 Å", "on_the_relaxed_bare_face": "each element's outermost atom lies at a depth of 0.0 Å for Co and 2.7 Å for Y", "bare_work_function_eV": 4.88}, "film": {"formula": "Sr3SnO", "space_group": "Pm-3m", "lattice_lengths_A": [5.131, 5.131, 5.131], "face": "(100)", "cells_in_the_ending": 1, "outer_planes_before_relaxing": "SrSn, Sr₂O at 2.6 Å", "on_the_relaxed_bare_face": "each element's outermost atom lies at a depth of 0.0 Å for Sr, 0.4 Å for Sn and 2.8 Å for O", "note": "The lattice lengths are the unstrained crystal's, and the bare levels the strained film's.", "bare_work_function_eV": 3.38}, "fit": "3 cells of Sr₃SnO(100) on 4 of YCo₅(10-10), with [010] along [1-210], in 76.5 Å² and 117 atoms; the film is strained by +1.0% and −4.1% in the plane and +1.1% along its normal", "values": {"work_of_separation_J_per_m2": 2.24, "shortest_distance_across_A": 2.5, "contact_potential_eV": -1.49}, "standard_errors": {}, "definitions": {"work_of_separation_J_per_m2": "The energy to part the interface into two relaxed slabs, with the film still strained.", "shortest_distance_across_A": "The shortest distance between an atom of the substrate and one of the film.", "contact_potential_eV": "The film's work function less the substrate's, on the bare faces that join."}, "search": ["the learned potential PET-MAD, with D3's dispersion, relaxed 32 placings of 4 pairs of endings, and has a work of separation of 2.67 J/m² for this one", "YCo₅ ends, before relaxing and in one cell of its face, in Co, Co₂ at 0.7 Å, Co at 1.4 Å, YCo at 2.8 Å", "Sr₃SnO ends, before relaxing and in one cell of its face, in SrSn, Sr₂O at 2.6 Å", "the potential has no spin, and was given Ni in place of Co", "in the search, magnetic YCo₅ kept its bulk's structure throughout"], "other_endings": ["in the same DFT with Sr₃SnO ending in Sr₂O, SrSn at 2.6 Å, which ranks 0.22 J/m² behind: contact potential −1.91 eV and work of separation 2.03 J/m², with a bare work function of 2.97 eV for Sr₃SnO and Sr–Co nearest across (its joined cell's furthest atom, of Sr, moved 0.34 Å)", "in the same DFT with YCo₅ ending in YCo, Co at 1.4 Å, Co₂ at 2.1 Å, Co at 2.8 Å, which ranks 0.59 J/m² behind: contact potential +0.05 eV and work of separation 1.63 J/m², with a bare work function of 3.33 eV for YCo₅ and Sr–Co nearest across (its joined cell's furthest atom, of Co, moved 0.37 Å; less sure, for an unsettled relaxation)"], "bonding": "shortest distance across 2.50 Å (Sn–Co, the film's atom first); contacts within 1.17 times their covalent radii and 0.7 Å of both atoms' shortest: Sn–Co 9.1 per nm² at 2.50–2.83 Å, Sr–Co 18.3 per nm² at 2.97–3.38 Å", "magnetism": ["bulk YCo₅ is ferromagnetic, with 0.5 µB on Y (opposed) and 1.7 to 1.8 µB on Co and 7.8 µB for each formula unit, which came lowest from 10 collinear starts in VASP's r²SCAN before it was relaxed, by 117 meV for each magnetic atom; longer and non-collinear orders weren't tried, and the real crystal's may differ", "in our DFT code's spheres, which differ from VASP's, its magnetic atoms nearest the interface have 1.8 to 2.0 µB on Co, against 2.0 to 2.1 µB on Co at the bare face; inside the slab they have 1.8 to 1.9 µB on Co", "with spins started as in the bulk, the joined cell has 96.1 µB, and its parts 100.6"], "moments_of_the_structures_atoms_bohr_magnetons": [-0.21, 1.95, 1.78, 1.85, 1.85, 1.84, -0.23, 1.85, 1.81, 1.84, 1.84, 1.78, -0.23, 1.87, 1.95, 1.84, 1.84, 2.0, -0.21, 1.95, 1.78, 1.85, 1.85, 1.82, -0.25, 1.85, 1.86, 1.86, 1.86, 1.83, -0.21, 1.83, 1.93, 1.96, 1.95, 1.91, -0.2, 1.95, 1.78, 1.85, 1.85, 1.82, -0.25, 1.85, 1.89, 1.86, 1.86, 1.87, -0.22, 1.83, 1.96, 1.96, 1.95, 1.87, -0.21, 1.95, 1.78, 1.85, 1.85, 1.82, -0.25, 1.85, 1.86, 1.84, 1.84, 1.83, -0.21, 1.87, 1.93, 1.84, 1.85, 1.91, -0.03, -0.04, -0.01, -0.0, -0.03, -0.0, -0.01, -0.0, 0.0, -0.01, 0.01, 0.01, 0.0, -0.03, 0.02, -0.03, -0.04, -0.01, -0.0, -0.03, -0.0, -0.01, -0.0, -0.0, -0.0, 0.01, 0.01, 0.0, -0.03, 0.03, -0.03, -0.04, -0.01, -0.0, -0.03, -0.0, -0.01, -0.0, 0.0, -0.0, 0.01, 0.01, 0.0, -0.03, 0.03], "structure": {"cell_A": [[0.0, 4.921, 0.0], [-15.552, 0.0, 0.0], [0.0, 0.0, 40.32]], "symbols": "Y Co Co Co Co Co Y Co Co Co Co Co Y Co Co Co Co Co Y Co Co Co Co Co Y Co Co Co Co Co Y Co Co Co Co Co Y Co Co Co Co Co Y Co Co Co Co Co Y Co Co Co Co Co Y Co Co Co Co Co Y Co Co Co Co Co Y Co Co Co Co Co Sr Sr O Sr Sn Sr Sr O Sr Sn Sr Sr O Sr Sn Sr Sr O Sr Sn Sr Sr O Sr Sn Sr Sr O Sr Sn Sr Sr O Sr Sn Sr Sr O Sr Sn Sr Sr O Sr Sn", "substrate_atoms": 72, "positions_from_the_learned_potential_A": [[-11.66, 2.46, 6.97], [-9.72, 0.0, 6.97], [-11.66, 0.0, 8.39], [-9.72, 1.23, 9.1], [-9.72, 3.69, 9.1], [-11.66, 2.46, 9.81], [-11.66, 0.0, 11.23], [-9.72, 2.46, 11.23], [-11.66, 2.46, 12.65], [-9.72, 3.69, 13.36], [-9.72, 1.23, 13.36], [-11.66, 4.92, 14.07], [-11.66, 2.46, 15.49], [-9.72, 0.0, 15.49], [-11.66, 0.0, 16.91], [-9.72, 1.23, 17.62], [-9.72, 3.69, 17.62], [-11.66, 2.46, 18.33], [-7.78, 2.46, 6.97], [-5.83, 0.0, 6.97], [-7.78, 0.0, 8.39], [-5.83, 1.23, 9.1], [-5.83, 3.69, 9.1], [-7.78, 2.46, 9.81], [-7.78, 0.0, 11.23], [-5.83, 2.46, 11.23], [-7.78, 2.46, 12.65], [-5.83, 3.69, 13.36], [-5.83, 1.23, 13.36], [-7.78, 4.92, 14.07], [-7.78, 2.46, 15.49], [-5.83, 0.0, 15.49], [-7.78, 0.0, 16.91], [-5.83, 1.23, 17.62], [-5.83, 3.69, 17.62], [-7.78, 2.46, 18.33], [-3.89, 2.46, 6.97], [-1.94, 0.0, 6.97], [-3.89, 0.0, 8.39], [-1.94, 1.23, 9.1], [-1.94, 3.69, 9.1], [-3.89, 2.46, 9.81], [-3.89, 0.0, 11.23], [-1.94, 2.46, 11.23], [-3.89, 2.46, 12.65], [-1.94, 3.69, 13.36], [-1.94, 1.23, 13.36], [-3.89, 4.92, 14.07], [-3.89, 2.46, 15.49], [-1.94, 0.0, 15.49], [-3.89, 0.0, 16.91], [-1.94, 1.23, 17.62], [-1.94, 3.69, 17.62], [-3.89, 2.46, 18.33], [0.0, 2.46, 6.97], [-13.61, 0.0, 6.97], [0.0, 0.0, 8.39], [-13.61, 1.23, 9.1], [-13.61, 3.69, 9.1], [0.0, 2.46, 9.81], [0.0, 0.0, 11.23], [-13.61, 2.46, 11.23], [0.0, 2.46, 12.65], [-13.61, 3.69, 13.36], [-13.61, 1.23, 13.36], [0.0, 4.92, 14.07], [0.0, 2.46, 15.49], [-13.61, 0.0, 15.49], [0.0, 0.0, 16.91], [-13.61, 1.23, 17.62], [-13.61, 3.69, 17.62], [0.0, 2.46, 18.33], [-9.11, 2.46, 33.35], [-11.7, 4.92, 33.11], [-9.1, 4.92, 33.04], [-9.1, 0.0, 30.59], [-11.69, 2.47, 30.66], [-9.1, 2.46, 27.98], [-11.69, 0.0, 27.98], [-9.1, 0.0, 27.98], [-9.1, 0.0, 25.38], [-11.69, 2.46, 25.38], [-9.05, 2.46, 22.78], [-11.7, 0.0, 22.89], [-9.0, 4.92, 22.83], [-9.01, 0.0, 20.04], [-11.71, 2.47, 20.69], [-3.93, 2.46, 33.35], [-6.52, 4.92, 33.11], [-3.92, 4.92, 33.04], [-3.92, 0.0, 30.59], [-6.51, 2.47, 30.66], [-3.92, 2.46, 27.98], [-6.51, 0.0, 27.98], [-3.92, 0.0, 27.98], [-3.92, 0.0, 25.38], [-6.51, 2.46, 25.38], [-3.9, 2.46, 22.73], [-6.45, 0.0, 22.84], [-3.91, 0.0, 22.87], [-3.9, 0.0, 19.91], [-6.13, 2.47, 20.1], [-14.29, 2.46, 33.35], [-1.33, 4.92, 33.11], [-14.29, 4.92, 33.04], [-14.28, 0.0, 30.59], [-1.33, 2.47, 30.66], [-14.28, 2.46, 27.98], [-1.32, 0.0, 27.98], [-14.28, 0.0, 27.98], [-14.28, 0.0, 25.38], [-1.32, 2.46, 25.38], [-14.35, 2.46, 22.77], [-1.38, 0.0, 22.85], [-14.39, 4.92, 22.83], [-14.4, 4.92, 20.03], [-1.67, 2.46, 20.09]], "relaxed_positions_A": [[-11.66, 2.46, 6.97], [-9.72, 0.0, 6.97], [-11.66, 0.0, 8.39], [-9.72, 1.23, 9.1], [-9.72, 3.69, 9.1], [-11.66, 2.46, 9.81], [-11.66, 0.0, 11.23], [-9.72, 2.46, 11.23], [-11.66, 2.46, 12.65], [-9.7, 3.69, 13.33], [-9.7, 1.23, 13.33], [-11.67, 4.87, 13.99], [-11.67, 2.43, 15.41], [-9.71, 0.0, 15.41], [-11.66, -0.02, 16.96], [-9.79, 1.27, 17.49], [-9.75, 3.64, 17.47], [-11.66, 2.49, 18.23], [-7.78, 2.46, 6.97], [-5.83, 0.0, 6.97], [-7.78, 0.0, 8.39], [-5.83, 1.23, 9.1], [-5.83, 3.69, 9.1], [-7.78, 2.46, 9.81], [-7.78, 0.0, 11.23], [-5.83, 2.46, 11.23], [-7.78, 2.46, 12.65], [-5.81, 3.7, 13.39], [-5.81, 1.23, 13.39], [-7.74, 4.97, 14.08], [-7.72, 2.51, 15.49], [-5.82, -0.0, 15.59], [-7.8, 0.06, 17.02], [-5.84, 1.22, 17.79], [-5.9, 3.71, 17.81], [-7.9, 2.42, 18.2], [-3.89, 2.46, 6.97], [-1.94, 0.0, 6.97], [-3.89, 0.0, 8.39], [-1.94, 1.23, 9.1], [-1.94, 3.69, 9.1], [-3.89, 2.46, 9.81], [-3.89, 0.0, 11.23], [-1.94, 2.46, 11.23], [-3.89, 2.46, 12.65], [-1.97, 3.7, 13.39], [-1.96, 1.23, 13.39], [-3.89, 4.87, 14.14], [-3.89, 2.39, 15.58], [-1.95, -0.0, 15.59], [-3.89, -0.08, 17.11], [-1.94, 1.22, 17.79], [-1.88, 3.71, 17.81], [-3.89, 2.54, 18.35], [0.0, 2.46, 6.97], [-13.61, 0.0, 6.97], [0.0, 0.0, 8.39], [-13.61, 1.23, 9.1], [-13.61, 3.69, 9.1], [0.0, 2.46, 9.81], [0.0, 0.0, 11.23], [-13.61, 2.46, 11.23], [0.0, 2.46, 12.65], [-13.62, 3.69, 13.34], [-13.63, 1.23, 13.33], [-0.04, 4.97, 14.08], [-0.06, 2.51, 15.5], [-13.62, 0.0, 15.42], [0.03, 0.06, 17.02], [-13.54, 1.27, 17.5], [-13.58, 3.64, 17.48], [0.12, 2.41, 18.2], [-9.1, 2.46, 33.44], [-11.69, 4.92, 33.19], [-9.1, 4.91, 33.12], [-9.09, -0.0, 30.68], [-11.69, 2.46, 30.75], [-9.09, 2.46, 28.06], [-11.69, 0.0, 28.06], [-9.09, 0.0, 28.06], [-9.09, 0.0, 25.47], [-11.69, 2.46, 25.47], [-9.05, 2.46, 22.85], [-11.69, -0.0, 22.99], [-9.03, 4.92, 22.93], [-9.19, -0.01, 20.09], [-11.69, 2.45, 20.73], [-3.92, 2.46, 33.44], [-6.51, 4.92, 33.19], [-3.91, 4.91, 33.12], [-3.91, -0.0, 30.68], [-6.5, 2.46, 30.75], [-3.91, 2.46, 28.06], [-6.5, 0.0, 28.06], [-3.91, 0.0, 28.06], [-3.91, 0.0, 25.47], [-6.5, 2.46, 25.47], [-3.91, 2.47, 22.87], [-6.5, 0.0, 22.9], [-3.91, 0.01, 22.93], [-3.9, 0.03, 20.21], [-6.33, 2.47, 20.29], [-14.29, 2.46, 33.44], [-1.33, 4.92, 33.19], [-14.28, 4.91, 33.12], [-14.28, -0.0, 30.68], [-1.32, 2.46, 30.75], [-14.28, 2.46, 28.06], [-1.32, 0.0, 28.06], [-14.28, 0.0, 28.06], [-14.28, 0.0, 25.47], [-1.32, 2.46, 25.47], [-14.33, 2.46, 22.86], [-1.32, 0.0, 22.91], [-14.35, 4.92, 22.94], [-14.2, 4.91, 20.1], [-1.48, 2.47, 20.29]], "largest_force_eV_per_A": 0.023}, "notes_on_the_results": {"warnings": ["Sr₃SnO has few states at its Fermi level, which its faces, strain or doping can therefore move, and it's calculated without spin–orbit coupling."]}, "run_times": ["structure search with the learned potential PET-MAD and D3 (117 atoms): 121 s on 16 vCPUs (AMD EPYC).", "r²SCAN+rVV10 relaxation of a slab in our DFT code, 5 runs (72 to 117 atoms): 427 to 3,848 s each on 16 vCPUs (Intel Xeon).", "r²SCAN+rVV10 single point of a slab in our DFT code, 2 runs (117 atoms): 581 to 832 s each on 60 vCPUs (AMD EPYC, Intel Xeon).", "r²SCAN+rVV10 single point of a slab in our DFT code, 2 runs (72 atoms): 190 to 250 s each on 16 vCPUs (Intel Xeon).", "r²SCAN+rVV10 relaxation of a slab in our DFT code, 5 runs (45 to 117 atoms): 238 to 29,293 s each on 16 vCPUs (Intel Xeon).", "r²SCAN+rVV10 single point of a slab in our DFT code, 2 runs (45 atoms): 229 to 243 s each on 16 vCPUs (Intel Xeon).", "r²SCAN+rVV10 single point of a slab in our DFT code (117 atoms): 3,908 s on 60 vCPUs (AMD EPYC)."]}